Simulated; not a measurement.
{"formula": "K5Na3Mo4O16", "space_group": "P1", "property": "point defect", "of": {"defect": "Na on K's site", "site": ["K", "1a", 0, 0, 0]}, "method": {"name": "r²SCAN supercell at one k-point, searched from several starting structures in PBEsol, corrected for its size, and set against HSE06's band edges", "program": "VASP 6.6.1, with our DFT code for the band edges and the permittivity, and pydefect 0.10.1 for the correction"}, "notes": ["O₂ is taken as no richer than at 1000 K and 1 bar, and all else is at 0 K.", "An electron that might trap itself beside it wasn't sought. This Na has no valence electron left to give once the defect's charge is 0, so at +2 the further holes are on the host's atoms. Only the nearest neighbours are listed, so longer bonds may be left out. In such a compound of Mo, HSE06's gap may be too wide as well as too narrow, and the levels' depths err with it. The edges' error also passes into the formation energies of charged states, and of those with a shallow or localised carrier.", "The remaining notes are on the crystal's structure and ground state.", "In a wide-gap oxide of Ti, V, Nb, Ta, Mo or W, the gap in r²SCAN is typically 0 to 15% below the measured edge of absorption, by our tests."], "caution": "Some of these results are doubtful; see the notes after them.", "values": {"host_band_gap_eV": 5.88, "stable_charges": [0], "further_charges_may_be_stable": true, "transition_levels": [], "formation_energy_with_fermi_level_at_valence_band_top_eV": {"0": 0.14}, "formation_energy_with_fermi_level_in_mid_gap_eV": 0.14, "growth_for_these_energies": {"favours_the_defect": "most", "chemical_potentials_from_elements_at_0_K_eV": {"Na": -0.68, "K": -0.83}, "in_equilibrium_with": ["the phases into which the crystal would decompose, in its place", "solid K₂MoO₄ from the Materials Project", "solid Na₂MoO₄ from the Materials Project"]}}, "structure": {"cell": {"a": 5.924, "b": 5.942, "c": 15.027, "alpha": 90.99, "beta": 89.56, "gamma": 119.13}, "sites": [["K", "1a", 0, 0, 0], ["K", "1a", 0.092, 0.0808, 0.4989], ["K", "1a", 0.4081, 0.7124, 0.1714], ["K", "1a", 0.6388, 0.3052, 0.8316], ["K", "1a", 0.7844, 0.4251, 0.3357], ["Na", "1a", 0.3369, 0.6683, 0.6787], ["Na", "1a", 0.705, 0.3585, 0.082], ["Na", "1a", 0.725, 0.3771, 0.5894], ["Mo", "1a", 0.0089, 1.0139, 0.7227], ["Mo", "1a", 0.0715, 0.0484, 0.2226], ["Mo", "1a", 0.3383, 0.6676, 0.9411], ["Mo", "1a", 0.4262, 0.7346, 0.4535], ["O", "1a", 0.0015, 0.5327, 0.9578], ["O", "1a", 0.0516, 0.1085, 0.8353], ["O", "1a", 0.1559, 0.5929, 0.5263], ["O", "1a", 0.3021, 0.225, 0.6675], ["O", "1a", 0.3169, 0.6342, 0.3435], ["O", "1a", 0.4117, 0.202, 0.2104], ["O", "1a", 0.4311, 0.7103, 0.8283], ["O", "1a", 0.4519, 0.4808, 0.9964], ["O", "1a", 0.4876, 0.973, -0.0041], ["O", "1a", 0.5732, 0.0733, 0.4673], ["O", "1a", 0.6389, 0.6221, 0.4865], ["O", "1a", 0.7585, 0.0526, 0.6735], ["O", "1a", 0.9464, 0.6915, 0.7081], ["O", "1a", 0.9367, 0.7466, 0.1657], ["O", "1a", 0.9529, 0.2314, 0.1678], ["O", "1a", 0.9652, 0.994, 0.3335]], "relaxed_in": "r²SCAN", "starting_structure": "a calculated one from the Materials Project"}, "ground_state": {"method": "r²SCAN", "program": "our DFT code", "energy_above_hull_meV_per_atom": 6, "magnetic_order": "none"}, "notes_on_the_results": {"notes": ["Charges from +2 to −2 were calculated, in a supercell of 84 atoms whose images lie 10.2 Å apart. There, at one mean-value k-point, away from Γ, VASP relaxed 21 defect structures with PBEsol, and then, with r²SCAN, the best at each charge that the defect held. A relaxation stops, often at its first step in the second functional, once it is predicted to gain under 4 meV more in the first or 8 meV in the second, and that gain is counted. One that runs out of steps may have up to 50 meV left. The size correction (after Kumagai and Oba) uses a static permittivity of 6.0 to 8.2 by axis. Of three sites it is on the one that is lowest at a charge of 0, by 0.12 and 0.16 eV in PBEsol. Its other charges were started only there, and on another site its levels may differ. Of the five sites that K has, only three were calculated.", "Aligned by the mean electrostatic potential, HSE06's valence-band top lies 0.72 eV below r²SCAN's, and its conduction-band bottom 0.40 eV above r²SCAN's, whose gap is 4.77 eV with the supercell's settings. Unless it is said below, a deep level stays put while those edges move, so its depth changes by that edge's shift.", "The charges' crossing (+2/0) lies 0.73 eV above the valence-band top.", "At a charge of 0, it has 5 O at 2.29 to 2.58 Å, where K had 7 O at 2.55 to 2.97 Å (of which 2 O are now 3.27 to 3.36 Å away), and lies 0.4 Å off the site. At a charge of +2, it has 5 O at 2.30 to 2.68 Å, where K had 7 O at 2.55 to 2.97 Å (of which 2 O are now 2.87 to 3.29 Å away), and lies 0.4 Å off the site, and 3 O atoms have moved 1.0 to 1.2 Å off their sites, and two O have formed a bond of 1.52 Å. At a charge of +1 the defect has the localised hole. 69% of its orbital is on one O, with 25% in all on two more O nearby. The first O's bond to Mo, of 1.76 Å, lengthens by 0.15 Å, its bond to Na, of 2.29 Å, lengthens by 0.05 Å, and its bond to K, of 3.08 Å, lengthens by 0.40 Å. The O moves 0.32 Å relative to those neighbours.", "These energies put the crystal 6 meV per atom above its competing phases of other formulas, which is within the functional's error, so it is taken as level with them, which narrows the chemical potentials' range or fixes them.", "The following capture's numbers are only for information, and aren't settled, since the energy of one of its two charges isn't. At a charge of +1 the defect can capture an electron from the conduction-band bottom, which frees 4.76 eV. The atoms then move, by 9.5 amu^½ Å in mass-weighted distance, and give 2.10 eV to phonons, so the emission peaks at 2.66 eV. Of that relaxation, 0.35 eV is the correction for the cell's size, mostly for the ions' polarisation beyond it. The motion and its forces are only those within the cell. By the forces that set off that motion, the phonons' mean energy is 46 meV, and so the Huang–Rhys factor is 46. That makes the band 0.73 eV wide at half its height in the cold, and 0.87 eV at 300 K. The two states' parabolas cross 0.84 eV up, which is the classical barrier to capture without light. Any error in HSE06's gap passes into these energies.", "A hole traps itself beside it by 1.12 eV, and in the perfect crystal by 0.97 eV, so the defect hardly binds it, and the energy and levels at a charge of +1 aren't counted. Whether a charge more positive than 0 is stable isn't known, since that turns on an energy that this method can't give.", "These numbers aren't settled, and are only for information. With the Fermi level at the valence-band top, the formation energy came out at −1.31 eV at a charge of +2 and −0.98 eV at +1. A localised carrier's energy is from an orbital of the distorted cell without it, and moves with its band edge from r²SCAN to HSE06. Counted from the valence-band top, the runs put the level (+2/+1) at 0.33 eV and the level (+1/0) at 1.12 eV.", "The remaining notes are on the crystal's structure and ground state.", "The crystal's relaxation moved far from the starting structure."], "on_the_method": {"known_error": "This sort of defect wasn't checked systematically, but donors' levels deeper than 0.1 eV were 0.4 eV from measured ones on average, and anion vacancies' 0.6 eV; formation energies were 0.5 eV off for Schottky and Frenkel pairs, nearly all in halides, and a like calculation of neutral oxygen vacancies was 0.8 eV off."}}, "run_times": {"this_property": ["Our DFT code, r²SCAN single point (28 atoms, 24 k-points): 16 s on 16 vCPUs (Intel Xeon).", "Our DFT code, HSE06 single point with band energies (28 atoms, 12 k-points, bands at 3 k-points): 3.5 min on 16 vCPUs (Intel Xeon).", "Our DFT code, r²SCAN single point with band energies (28 atoms, 50 k-points, bands at 4 k-points): 12 s on 16 vCPUs (AMD EPYC).", "Our DFT code, r²SCAN DFPT Γ-point phonons, permittivity and Born charges with their ground state (28 atoms, 24 k-points, further k-points of its own for the field's response): 89 s on 16 vCPUs (AMD EPYC).", "pydefect, finite-size charge corrections, 34 runs: 2 to 7 s each on 4 vCPUs, summing to 96 s.", "Its runs, timed or not, include those on the perfect crystal, and any on an element, but not those behind its hull of competing phases."]}}